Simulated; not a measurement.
{"formula": "Ba2SiO4", "space_group": "P2_1/m", "property": "relaxed structure and formation energy", "method": {"name": "r²SCAN", "program": "dft", "known_error": "On oxides and halides in our tests, it missed measured formation enthalpies by 0.07 eV per atom and volumes by 1% on average. Its competing phases and elements may have used one too. Put on one zero, their energies agreed within 0.13 meV per atom in nine of ten, but about one magnetic run in fifty ended in another state."}, "notes": ["A learned potential took the relaxation's first steps, and DFT finished it. No distortion of lower symmetry was looked for, except any that an order of spins or orbitals brings, so the crystal may be unstable against one.", "The hull is built from a list of measured and predicted phases of these elements, in the same method. Most of those were relaxed by a learned potential and then loosely by DFT, which in a few left the potential's cell as it was.", "A label such as Ba1 counts that element's sites, in the structure's order.", "The formation energy is relative to bcc Ba, diamond Si and O₂ molecules.", "The gap in r²SCAN is typically 20 to 30% too narrow, by our tests."], "structure": {"cell": {"a": 5.804, "b": 5.738, "c": 7.736, "beta": 105.3}, "sites": [["Ba", "2e", 0.2107, 0.25, 0.0234], ["Ba", "2e", 0.2763, 0.25, 0.5464], ["Si", "2e", 0.7784, 0.25, 0.2194], ["O", "2e", 0.5723, 0.25, 0.3294], ["O", "2e", 0.6633, 0.25, 1.002], ["O", "4f", 0.0479, 0.522, 0.7272]], "relaxed_in": "r²SCAN", "before_relaxation": {"source": "a calculated one from the Open Quantum Materials Database", "space_group": "P2_1/m", "cell": {"a": 5.831, "b": 5.759, "c": 7.679, "beta": 105.98}, "sites": [["Ba", "2e", 0.2082, 0.25, 0.026], ["Ba", "2e", 0.2805, 0.25, 0.5499], ["Si", "2e", 0.7774, 0.25, 0.218], ["O", "2e", 0.5742, 0.25, 0.3321], ["O", "2e", 0.658, 0.25, 0.9962], ["O", "4f", 0.0464, 0.5214, 0.7287]]}}, "values": {"formation_energy_eV_per_atom": -3.189, "energy_above_hull_meV_per_atom": 74, "cohesive_energy_eV_per_atom": 6.06, "band_gap_eV": 5.19, "gap_is_direct": false, "least_direct_gap_eV": 5.22, "density_g_per_cm3": 4.9, "volume_Å3_per_atom": 17.75, "magnetic_order": "none", "dimensions_of_bonding": 3, "is_polar": false, "nearest_neighbours_Å": {"Si–O": 1.64, "Ba–O": 2.67}, "neighbours": {"Ba1": "9 O at 2.68 to 3.14 Å", "Ba2": "8 O (7 at 2.67 to 3.08 and 1 at 3.65 Å) and 3 Si (1 at 3.30 and 2 at 3.45 Å) [1 more O at 3.99 Å]", "Si": "4 O at 1.64 Å [SiO₄ tetrahedron, angles 106 to 112°]", "O1": "1 Si at 1.64 Å and 4 Ba (1 at 2.70, 1 at 2.72 and 2 at 3.08 Å)", "O2": "1 Si at 1.64 Å and 5 Ba (4 at 2.68 to 3.14 and 1 at 3.65 Å)", "O3": "1 Si at 1.64 Å and 4 Ba at 2.67 to 3.04 Å"}, "shortest_distances_of_other_pairs_Å": {"Ba–Si": 3.24, "Ba–Ba": 3.72}, "lowest_mixture_of_other_formulas": [{"formula": "Ba3SiO5", "space_group": "I4/mcm", "share_of_atoms": 0.643, "formation_energy_eV_per_atom": -3.157, "structure_is_from": "the Materials Project"}, {"formula": "BaSiO3", "space_group": "C2/c", "share_of_atoms": 0.357, "formation_energy_eV_per_atom": -3.243, "structure_is_from": "the Materials Project"}], "energy_above_that_mixture_meV_per_atom": -2}, "measured": ["Measured on Ba2SiO4 (Pnma): density 5.48 g/cm³ (Eu2+-activated phosphor).", "Measured on Ba2SiO4 (Pnma): density 5.4 g/cm³.", "Measured on Ba2SiO4 (Pnma): formation enthalpy -2287.8 kJ/mol (298 K).", "Measured on Ba2SiO4 (Pnma): formation enthalpy -549.03 kcal/mol (298 K).", "Measured on Ba2SiO4 (Pnma): formation enthalpy -3.3874 eV/atom (298 K).", "Measured on Ba2SiO4 (Pnma): volume 15.84 Å³/atom (diffraction)."], "notes_on_the_results": {"notes": ["Through its 9 O, Ba1 shares faces with 4 Ba and 1 Si, edges with 4 Ba and 3 Si, and corners with 9 Ba. Through its 8 O, Ba2 shares faces with 2 Ba, edges with 6 Ba and 3 Si, and corners with 7 Ba and 2 Si. Through its 4 O, Si shares a face with 1 Ba, edges with 6 Ba, and corners with 2 Ba.", "The crystal lies 74 meV per atom above another structure of this formula, one from the Materials Project in space group Pnma. That structure has a formation energy of −3.263 eV per atom and 16.0 Å³ per atom, and is listed with 28 atoms in its primitive cell. On its own mesh of k-points, that structure's gap is 5.4 eV in r²SCAN. The Materials Project or the COD lists a sample in that space group.", "No moments survive from a start with parallel spins.", "The band gap is indirect, from the zone-boundary point k = (0.5, 0, −0.5) to Γ. The least direct gap lies at Γ. Here k is in the reciprocal axes of the conventional cell."]}, "run_times": {"relaxation_and_ground_state": ["The learned potential PET-MAD, first guess at the structure, which DFT may not use (14 atoms): 13 s on 4 vCPUs (Intel Xeon).", "r²SCAN single point, 2 runs (14 atoms): 22 s (36 k-points, spin-polarised) and 36 s (160 k-points) on 4 vCPUs (AMD EPYC).", "r²SCAN relaxation (14 atoms, 36 k-points, 6 steps): 21 s on 4 vCPUs (AMD EPYC).", "r²SCAN single point with band energies (14 atoms, 36 k-points, bands at 100 k-points): 14 s on 16 vCPUs (AMD EPYC).", "r²SCAN single point with band energies (14 atoms, 36 k-points, bands at 19 k-points): 12 s on 4 vCPUs (AMD EPYC).", "Together these used 11 vCPU-minutes."]}}